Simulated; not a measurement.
{"formula": "LaPdGa", "space_group": "P-62m", "property": "plasma frequency and Fermi velocity", "method": {"name": "r²SCAN", "program": "The DFT code and BoltzTraP2 26.3.1", "known_error": "In our tests on 28 metals, its plasma frequencies missed the measured ones by 13% in the median and were mostly too high, most of all in the magnets Fe and FeSn, at 1.7 and 2.6 times the measured."}, "notes": ["BoltzTraP2 interpolated the bands from 252 irreducible k-points. The sums over the Fermi surface are at 300 K, without spin–orbit coupling. The plasma frequency is Drude's, unscreened. All electrons are taken to have one mean free path λ, which isn't calculated. Correlations that make electrons heavier are left out."], "caution": "The crystal's structure or ground state is in some doubt; see the notes after the results.", "values": {"plasma_frequency_eV": 3.13, "rms_fermi_velocity_1e5_m_per_s": 3.26, "resistivity_times_mean_free_path_1e-16_ohm_m2": 19.0, "lowest_plasma_frequency_eV": 2.76, "highest_plasma_frequency_eV": 3.76, "resistivity_times_mean_free_path_along_best_axis_1e-16_ohm_m2": 12.9, "resistivity_times_mean_free_path_along_worst_axis_1e-16_ohm_m2": 24.9}, "structure": {"cell": {"a": 7.294, "c": 4.237}, "sites": [["La", "3f", 0.4188, 0, 0], ["Pd", "1a", 0, 0, 0], ["Pd", "2d", "1/3", "2/3", 0.5], ["Ga", "3g", 0.7729, 0, 0.5]], "relaxed_in": "r²SCAN", "starting_structure": "a calculated one from the Alexandria database"}, "ground_state": {"method": "r²SCAN", "program": "dft", "energy_above_hull_meV_per_atom": 16, "magnetic_order": "none"}, "notes_on_the_results": {"notes": ["The plasma frequency is 2.76 eV in the ab plane and 3.76 along c, with a root mean square of 3.13. On their own k-mesh, these sums have 0.77 states per eV and atom at the Fermi level.", "The resistivity times λ is 24.9 × 10⁻¹⁶ Ω m² in the ab plane and 12.9 along c, with a harmonic mean of 19.0.", "The remaining notes are on the crystal's structure and ground state.", "The crystal lies 16 meV per atom above another structure of this formula, one built by analogy with a form of PrPdGa, in space group Pnma."]}, "run_times": {"this_property": ["r²SCAN single point with band energies (9 atoms, 324 k-points, bands at 48 k-points): 31 s on 4 vCPUs (Intel Xeon).", "r²SCAN single point with band energies, 4 runs (9 atoms, 324 k-points): from 8 s (bands at 108 k-points) to 20 s (bands at 320 k-points) on 16 vCPUs (AMD EPYC), summing to 55 s.", "BoltzTraP2, band interpolation and Boltzmann transport, 3 runs (9 atoms, 7 bands): from 4 s (48 irreducible k-points) to 5 s (252 irreducible k-points) on 4 vCPUs (AMD EPYC), summing to 13 s.", "Together these used 18 vCPU-minutes."]}}